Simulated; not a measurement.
{"formula": "Cu2MgSnTe4", "space_group": "I-42m", "property": "point defect", "of": {"defect": "Zn on Cu's site"}, "method": {"name": "r²SCAN+rVV10 supercell at one k-point, searched from several starting structures in PBEsol, corrected for its size, and set against HSE06's band edges", "program": "VASP 6.6.1, with our DFT code for the band edges and the permittivity, and pydefect 0.10.1 for the correction", "known_error": "Twenty donors' levels were 0.15 eV from measured ones on average, but the seven deeper than 0.1 eV were 0.4 off and the worst 1.4; formation energies were 0.5 eV off for Schottky and Frenkel pairs, nearly all in halides, and a like calculation of neutral oxygen vacancies was 0.8 eV off."}, "notes": ["Charges from +1 to −1 were calculated, in a supercell of 48 atoms whose images lie 11.6 Å apart. There, at one mean-value k-point, away from Γ, VASP relaxed seven defect structures with PBEsol, and then, with r²SCAN+rVV10, the best at each charge that the defect held. A relaxation stops, often at its first step in the second functional, once it is predicted to gain under 4 meV more in the first or 8 meV in the second, and that gain is counted. One that runs out of steps may have up to 50 meV left. The size correction (after Kumagai and Oba) uses a static permittivity of 11.1 to 12.1 by axis, from our DFT code's perturbation theory with r²SCAN. That functional gives this crystal a direct gap of only 0.41 eV, so the permittivity is a rough one, from a coarse k-mesh that avoids the points of high symmetry.", "Only the nearest neighbours are listed, so longer bonds may be left out.", "The remaining notes are on the crystal's structure and ground state.", "The ground state's two gaps alone don't show whether spin–orbit coupling has inverted the bands.", "r²SCAN+rVV10 puts Cu's and Ag's filled d levels too high, so such a compound's gap is typically 0.6 to 1.1 eV too narrow, and can close.", "With spin–orbit coupling a gap in r²SCAN+rVV10 is usually too narrow, unless the bands are inverted, so it needn't be nearer the real one than the gap without."], "caution": "Some of these results are doubtful; see the notes after them.", "values": {"host_band_gap_eV": 0.93, "stable_charges": [1, 0], "transition_levels": [{"charges": "+1/0", "above_valence_band_eV": 0.9, "below_conduction_band_eV": 0.03, "kind": "shallow donor"}], "formation_energy_with_fermi_level_at_valence_band_top_eV": {"+1": -0.07, "0": 0.83}, "formation_energy_with_fermi_level_in_mid_gap_eV": 0.39, "growth_for_these_energies": {"favours_the_defect": "most", "chemical_potentials_from_elements_at_0_K_eV": {"Zn": -0.98, "Cu": -0.13}, "in_equilibrium_with": ["the phases into which the crystal would decompose, in its place", "solid SnTe from the Materials Project", "solid Cu₅Sn₂Te₇ from the Materials Project", "solid ZnTe from the Materials Project"]}}, "structure": {"cell": {"a": 6.197, "c": 12.299}, "sites": [["Cu", "4d", 0, 0.5, 0.25], ["Mg", "2a", 0, 0, 0], ["Sn", "2b", 0, 0, 0.5], ["Te", "8i", 0.2497, 0.2497, 0.1405]], "relaxed_in": "r²SCAN+rVV10", "starting_structure": "a calculated one from the Open Quantum Materials Database"}, "ground_state": {"method": "r²SCAN+rVV10", "program": "our DFT code", "energy_above_hull_meV_per_atom": 28, "magnetic_order": "none"}, "notes_on_the_results": {"notes": ["Aligned by the mean electrostatic potential, HSE06's valence-band top lies 0.43 eV below r²SCAN+rVV10's, and its conduction-band bottom 0.10 eV above r²SCAN+rVV10's, whose gap is 0.40 eV with the supercell's settings. These values leave out spin–orbit coupling, which narrows the ground state's gap by 0.16 eV. Unless it is said below, a deep level stays put while those edges move, so its depth changes by that edge's shift.", "The level (+1/0) is shallow: no deeper state of its electron was found by a search that began in PBEsol, and a hydrogen-like model with a calculated band mass of 0.29 free-electron masses binds it by roughly 0.03 eV.", "At a charge of +1, it has 4 Te at 2.66 Å, where Cu had 4 Te at 2.57 Å.", "These energies put the crystal 28 meV per atom above its competing phases of other formulas, which is within the functional's error, so it is taken as level with them, which narrows the chemical potentials' range or fixes them.", "At a charge of −1 the extra electrons spread widely from each of the search's usual starting structures that settled in PBEsol, whose conduction band lies too low. So two distorted starting structures were relaxed again at a k-point where that band lies 0.22 eV higher. None gave a settled structure with those electrons localised in the gap. A DX centre isn't ruled out.", "With the Fermi level less than 0.07 eV above the valence-band top its energy is below zero, so it would form until it had pushed the Fermi level back."]}, "run_times": {"this_property": ["Our DFT code, r²SCAN single point, 2 runs (8 atoms): 11 s (144 k-points) and 16 s (36 k-points) on 4 vCPUs (AMD EPYC).", "Our DFT code, r²SCAN single point with band energies, 3 runs (8 atoms): from 10 s (75 k-points, bands at 4 k-points) to 23 s (5×5×5 k-mesh, bands at 61 k-points) on 4 vCPUs (AMD EPYC), summing to 47 s.", "Our DFT code, HSE06 single point with band energies (8 atoms, 75 k-points, bands at 2 k-points): 76 s on 16 vCPUs (AMD EPYC).", "Our DFT code, HSE06 single point (8 atoms, 75 k-points): 31 s on 16 vCPUs (AMD EPYC).", "Our DFT code, r²SCAN DFPT permittivity and Born charges with their ground state (8 atoms, 32 k-points): 6.8 min on 4 vCPUs (AMD EPYC).", "Our DFT code, r²SCAN DFPT Γ-point phonons with their ground state (8 atoms, 32 k-points): 30 min on 4 vCPUs (AMD EPYC).", "pydefect, finite-size charge corrections, 6 runs: 2 to 3 s each on 4 vCPUs (AMD EPYC), summing to 17 s.", "Its runs, timed or not, include those on the perfect crystal, and any on an element, but not those behind its hull of competing phases."]}}